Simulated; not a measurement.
{"formula": "Cs2U(PO4)2", "space_group": "P-3m1", "property": "relaxed structure and formation energy", "method": {"name": "r²SCAN+U (U = 1 eV on uranium)", "program": "dft", "known_error": "On oxides and halides of Ce and uranium in our tests, it missed measured formation enthalpies by 0.04 eV per atom on average."}, "notes": ["A learned potential took the relaxation's first steps, and DFT finished it. No distortion of lower symmetry was looked for, except any that an order of spins or orbitals brings, so the crystal may be unstable against one.", "The values with spin–orbit coupling rest on a further run, with no atom moved and the spins started along c. All the others leave it out.", "The hull is built from a list of measured and predicted phases of these elements, in the same method. Most of those were relaxed by a learned potential and then loosely by DFT, which in a few left the potential's cell as it was.", "The energies of the metals with a U, and of O₂, F₂ and Cl₂, each have a shift that is fitted to measured formation enthalpies.", "A label such as O1 counts that element's sites, in the structure's order.", "Our list of phases has no other structure of this formula, so none was compared.", "The moments on uranium are the spins alone, without the orbital moment, which opposes the spin and is usually as large or larger. The real moments on uranium, and their order, may be quite different, or they may vanish.", "Uranium has no stable isotope, so this crystal is radioactive.", "The formation energy isn't corrected for spin–orbit coupling.", "In our tests on UO₂, CeO₂ and CeF₃, the gap in r²SCAN+U was about 1 to 3 eV too narrow (against the measured gaps in Chen and Kaltsoyannis, J. Phys. Chem. C 126, 11426, 2022; Lukens et al., Chemical Science, 2023; and Itoh et al., Journal of Luminescence, 2009).", "r²SCAN+U can choose the wrong magnetic order, or give one to a crystal that really has none."], "caution": "Some of these results are doubtful; see the notes after them.", "values": {"formation_energy_eV_per_atom": -2.855, "energy_above_hull_meV_per_atom": 0, "band_gap_eV": 1.88, "gap_is_direct": false, "least_direct_gap_eV": 1.97, "density_g_per_cm3": 4.33, "volume_Å3_per_atom": 20.48, "magnetic_order": "ferromagnetic", "kind_of_order_is_decided_in_this_method": false, "net_moment_μB_per_formula_unit": 2.0, "band_gap_with_spin_orbit_eV": 1.79, "dimensions_of_bonding": 3, "is_polar": false, "nearest_neighbours_Å": {"P–O": 1.51, "U–O": 2.25, "Cs–O": 2.95}, "neighbours": {"Cs": "10 O (1 at 2.95, 3 at 3.29 and 6 at 3.42 Å)", "U": "6 O at 2.25 Å [UO₆ octahedron]", "P": "4 O (1 at 1.51 and 3 at 1.55 Å)", "O1": "1 P at 1.51 Å and 4 Cs (1 at 2.95 and 3 at 3.29 Å)", "O2": "1 P at 1.55 Å, 1 U at 2.25 Å and 2 Cs at 3.42 Å"}, "shortest_distances_of_other_pairs_Å": {"Cs–P": 3.55}, "lowest_mixture_of_other_formulas": [{"formula": "CsU2(PO4)3", "space_group": "R-3c", "share_of_atoms": 0.554, "formation_energy_eV_per_atom": -2.993, "structure_is_by_analogy": true}, {"formula": "Cs4P2O7", "space_group": "P6_3/mmc", "share_of_atoms": 0.4, "formation_energy_eV_per_atom": -2.492, "structure_is_by_analogy": true}, {"formula": "UO2", "space_group": "Cmce", "share_of_atoms": 0.046, "formation_energy_eV_per_atom": -3.696, "structure_is_from": "our own calculations"}], "energy_above_that_mixture_meV_per_atom": -30}, "structure": {"cell": {"a": 5.689, "c": 9.5}, "sites": [["Cs", "2d", "1/3", "2/3", 0.3362], ["U", "1a", 0, 0, 0], ["P", "2d", "1/3", "2/3", 0.8054], ["O", "2d", "1/3", "2/3", 0.6466], ["O", "6i", 0.186, 0.814, 0.8629]], "relaxed_in": "r²SCAN+U (U = 1 eV on uranium)", "before_relaxation": {"source": "a guess, made by putting other elements into another crystal's structure, and relaxing or resizing it with learned potentials", "space_group": "P-3m1", "cell": {"a": 5.643, "c": 9.625}, "sites": [["Cs", "2d", "1/3", "2/3", 0.3381], ["U", "1a", 0, 0, 0], ["P", "2d", "1/3", "2/3", 0.8055], ["O", "2d", "1/3", "2/3", 0.6489], ["O", "6i", 0.1852, 0.8148, 0.862]]}}, "notes_on_the_results": {"notes": ["The lowest orders that were compared lie within 1 meV per magnetic atom of each other, so in this method the crystal would order only below about 10 K, if at all, unless other pairs of spins couple more strongly.", "Through its 6 O, U shares corners with 6 P. Through its 4 O, P shares corners with 3 U. That count leaves out Cs.", "The formation energy is relative to bcc Cs, uranium's fitted energy, black P (measured enthalpies usually start from red P or else from white P, which lies higher) and O₂'s fitted energy.", "The relaxed crystal is itself among the listed phases, one built by analogy with a form of Cs₂ZrP₂O₈.", "The magnetic order is undecided, since the lowest states are too close to rank with confidence.", "An order of the f orbitals strains the crystal by up to 0.6% and shifts atoms by up to 0.02 Å, which is averaged out in the structure that is given.", "Occupations of the f shells' natural orbitals, out of 1 for each spin, with U = 1 eV on uranium: U, majority 1.00, 0.99, 0.12, 0.10, 0.07, 0.05, 0.04 and minority 0.09, 0.08, 0.07, 0.04 × 2, 0.03, 0.00. These 5f orbitals are found without spin–orbit coupling, which would mix them, so the real states are combinations of them.", "The electrons with a U may settle in several states, and this is the lowest that a search found in this cell. The orbitals with a U have less symmetry than the starting structure, and the atoms were free to follow.", "Both edges of the gap belong to the majority spin. The least direct gap within one spin lies at L."]}, "run_times": {"relaxation_and_ground_state": ["The learned potential PET-OMat, first guess at the structure, which DFT may not use (13 atoms): 7 s on 4 vCPUs (AMD EPYC).", "r²SCAN+U single point, 18 runs: from 10 s (13 atoms, 24 k-points, light settings) to 91 s (13 atoms, 48 k-points, spin-polarised) on 4 vCPUs, summing to 13 min.", "r²SCAN+U single point, 2 runs (26 atoms, 12 k-points, spin-polarised, light settings): 7 to 9 s each on 16 vCPUs (AMD EPYC).", "r²SCAN+U search for the lowest filling of the orbitals, 3 runs (13 atoms, spin-polarised, light settings): from 24 s (16 k-points) to 4.7 min (18 k-points) on 4 vCPUs (Intel Xeon), summing to 9.0 min.", "r²SCAN+U relaxation, 5 runs (spin-polarised): from 35 s (13 atoms, 160 k-points, 2 steps) to 4.9 min (13 atoms, 32 k-points, 16 steps) on 16 vCPUs, summing to 8.8 min.", "r²SCAN+U single point with band energies, 2 runs (13 atoms, 160 k-points, spin-polarised): 44 s (bands at 75 k-points) and 62 s (bands at 39 k-points) on 16 vCPUs (Intel Xeon).", "r²SCAN+U single point with band energies (13 atoms, 24 k-points, bands at 17 k-points, spin-polarised): 48 s on 4 vCPUs (Intel Xeon).", "r²SCAN+U+SOC single point with band energies (13 atoms, 24 k-points, bands at 17 k-points): 1.7 min on 16 vCPUs (Intel Xeon).", "Together these used 4.9 vCPU-hours."]}}